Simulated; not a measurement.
{"formula": "Ba2MgSe3", "space_group": "Pnma", "property": "spin–orbit splittings at the band edges", "method": {"name": "r²SCAN with spin–orbit coupling", "program": "dft", "known_error": "In our tests on 11 semiconductors with no atom heavier than tellurium, r²SCAN's split-off energies were typically 5% under the measured ones (in Carrier and Wei, arXiv:cond-mat/0403409), while its gaps are usually too narrow, and its spin splittings have had only one test against measurement (Sakano et al., arXiv:1205.3005)."}, "notes": ["The bands, and so the gap, were made self-consistent with spin–orbit coupling, with no atom moved.", "The crystal has an inversion, which with time reversal keeps every level twofold, so no band's spins are split.", "The remaining notes are on the crystal's structure and ground state.", "The gap in r²SCAN+rVV10 is typically 20 to 30% too narrow, by our tests."], "structure": {"cell": {"a": 9.201, "b": 4.477, "c": 17.824}, "sites": [["Ba", "4c", 0.08, 0.25, 0.2137], ["Ba", "4c", 0.2363, 0.25, 0.9563], ["Mg", "4c", 0.1247, 0.25, 0.6319], ["Se", "4c", 0.0066, 0.25, 0.4018], ["Se", "4c", 0.1822, 0.25, 0.7728], ["Se", "4c", 0.3762, 0.25, 0.5723]], "relaxed_in": "r²SCAN+rVV10", "starting_structure": "a calculated one from the Alexandria database"}, "values": {"r²SCAN_gap_without_the_coupling_eV": 2.43, "r²SCAN_gap_with_the_coupling_eV": 2.33, "valence_top_at": "Γ", "conduction_bottom_at": "Γ", "valence_spin_splitting_meV": 0, "valence_spin_splitting_coefficient_α_eV_Å": 0, "conduction_spin_splitting_meV": 0, "conduction_spin_splitting_coefficient_α_eV_Å": 0}, "ground_state": {"method": "r²SCAN+rVV10", "program": "dft", "energy_above_hull_meV_per_atom": 0, "magnetic_order": "none"}, "notes_on_the_results": {"notes": ["Without the coupling, neither edge is a threefold level that lies clear of the other bands, so no split-off energy is given."]}, "run_times": {"this_property": ["r²SCAN single point (24 atoms, 12 k-points): 17 s on 4 vCPUs (AMD EPYC).", "r²SCAN single point (24 atoms, 56 k-points): 18 s on 16 vCPUs (AMD EPYC).", "r²SCAN single point with band energies (24 atoms, 12 k-points, bands at 32 k-points): 19 s on 16 vCPUs (AMD EPYC).", "r²SCAN single point with band energies (24 atoms, 12 k-points, bands at 4 k-points): 27 s on 4 vCPUs (AMD EPYC).", "r²SCAN+SOC single point with band energies (24 atoms, 12 k-points, with a search for the band edges over many further k-points): 35 s on 16 vCPUs (AMD EPYC).", "Together these used 22 vCPU-minutes."]}}